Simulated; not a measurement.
{"property": "capture of carriers at a defect's level", "host": "wurtzite GaN", "formula": "GaN", "space_group": "P6_3mc", "defect": "Si on a site of Ga next to an interstitial N", "symbol": "Si_Ga–N_i", "level": "(+2/+1)", "series": ["Capture at the levels of Si_Ga–N_i in wurtzite GaN", "Capture at the (+2/+1) level of Si_Ga in wurtzite GaN, alone and with a neighbouring defect", "Capture at the (+2/+1) level of N_i in wurtzite GaN, alone and with a neighbouring defect"], "method": "Every value is calculated by DFT, and not measured, in our plane-wave PAW DFT code. Each is under its method's name: the screened hybrid HSE06; DD-r²SCAN, which is r²SCAN with a share of 1/ε∞ = 0.184 of unscreened exact exchange; the middle-range hybrid HISS; or plain r²SCAN, whose gap is too narrow. The cell has 156 sites, on r²SCAN's lattice, with one mean-value k-point and smooth cutoffs centred on 480 eV (HSE06 and HISS) and 510 eV (DD-r²SCAN and r²SCAN). Each charge's start came from a search of many sites, shapes and spins in r²SCAN and HSE06, on an earlier build. HSE06 relaxed those starts. To find two states that a downhill path joins, one charge's structure is then given the other charge and relaxed. Each method relaxed both states at those spins, and followed each along the line through the minima, with closed shells kept unpolarised. Lower electronic states were searched for at both minima's structures, and not at the other points. The points take a looser SCF tolerance than the default, which moved a test's energy by under 0.2 meV. Where the carrier leaves its orbital on the defect, the difference of the two curves is extended as a straight line. Levels have Kumagai and Oba's correction (Phys. Rev. B 89, 195205), and count from that method's own band edges. The ions beyond the cell are added, as a second vibration that a point charge displaces, to the relaxation energies, Huang–Rhys factors, light, barriers and cross-sections. Cross-sections follow Alkauskas, Yan and Van de Walle (Phys. Rev. B 90, 075202), on each method's anharmonic curves. All take HSE06's electron–phonon coupling with the bands within 26 meV of the edge, uncorrected for the cell's charge, and a point charge's Sommerfeld factor at HSE06's harmonic mean mass. That analysis is by our own code. There is no spin–orbit coupling, dispersion term, vibrational entropy or narrowing of the gap by vibrations.", "lab_check": {"result": "This kind missed most of the marks that were set before it was compared with measurements. Only its levels passed. The figures are HSE06's, mostly for Si, Ge and GaN, and no gate oxide or silicon nitride was checked.", "levels": "Passed in HSE06 and DD-r²SCAN, and missed in the other two. 55 of 57 were found, and missed by 0.13 eV on average (10% of the gap), and by up to 0.67. DD-r²SCAN's missed by 0.13, HISS's by 0.18 and r²SCAN's by 0.28. Differences within a host missed by 0.14 eV, which is 90% of their mean size, though those over 0.2 eV had the right sign in 93% of pairs. The only three in oxides (Ga₂O₃ and ZnO) were all about 0.4 eV too shallow (34 to 71% of their depth). HSE06's gaps of GaN and AlN are 8% too narrow, and the other hybrids' 5 to 16% too wide. Oxides' gaps may be further off.", "relaxation_energies": "Missed. 20 were too large by 0.17 eV on average (53% of the measured mean), as an offset and not a factor, and the other hybrids' were larger still. In GaN about 0.07 eV of that comes from how the measured ones are defined. Changes within a host were good to 28%, and those over 0.1 eV had the right sign in 96% of pairs. Ten phonon energies were 37% too low, largely as they leave out the ions beyond the cell.", "light": "Missed. All 16 energies were too low, by 0.45 eV on average (17%; DD-r²SCAN's missed by 12% and HISS's by 11%) and by up to 1.3 in ZnO, though changes over 0.2 eV within a host all had the right sign. Ten widths in GaN were within 11% on average, but their order was unreliable.", "cross_sections": "Missed badly. 30 of 44 got a value. The 16 that release under three times their relaxation energy were off by a median factor of 10, and by up to 10⁵. The other 14 were off by a median factor of about 6,000, and by up to 10¹⁰ or more, nearly all too low, as were all 7 at attractive centres.", "barriers": "Missed. The cross-sections' own had a value for only 11, which missed by 0.02 eV on average, or as much as their size. Of the 16 classical barriers on the curves, 8 were under 0.1 eV, and the rest were 0.12 to 2.3 eV. So a high barrier or a small cross-section here doesn't show that the real capture is slow."}, "known_error": "A random sample, of 69 levels of 25 defects, was repeated in HSE06 in a cell about twice as large, at one k-point. In gaps over 2 eV the levels moved by 0.3% of the gap on average, the relaxation energies by 1.5% of their mean and the barriers by 5% of theirs. In narrower gaps those were 1.3%, 7% and 27%, the last mostly in a few cases. Cross-sections typically moved under twofold, but at worst by over 10⁵ (in Ge). By the later, fuller set of those repeats, about one in nine distances between the minima, and one in seven Huang–Rhys factors, moved by 10% or more. Searching 26 crossings in all coordinates changed their barriers by about 20% of their mean, and lowered 5 by over 0.1 eV. In a small cell, VASP's HSE06 repeated 172 sums of the two relaxation energies to 0.3% of their mean in the wider gaps, and to 0.5% in the narrower. In one more it ended in another electronic state, and was 55% higher. A barrier that rests on an extended curve is rough. Searching 61 defects again, with three times the random moves, found a lower state at 7 of their 183 stable charges (4%).", "definitions": "Q is the mass-weighted distance along the straight line from the higher charge's minimum (x = 0) to the lower's (x = 1). A charge's relaxation energy is its energy at the other's structure above its own minimum. Its phonon energy is from the cell's curvature along Q about that minimum, and its Huang–Rhys factor counts the phonons in its relaxation. A barrier on the curves is the least classical energy at which the two states meet, with the carrier at its band's edge. Tunnelling or a crossing off the line can make a real activation energy far lower, and a repulsive centre's field adds to it. Marcus's is (released − λ)²/4λ, for the mean relaxation energy λ, where the two are within twofold. A capture is inverted if it releases more than the final charge's relaxation energy. Light's energies are vertical ones, between the level and that band's edge. They're given where they lie in the gap and both charges keep the carrier on the defect, and don't show that it glows. A width is at half height, for a Gaussian. It takes one vibration along the line for all those in the cell, and so is narrower than they would give wherever soft and stiff ones both take part. A cross-section is for direct capture by many phonons alone, into one final structure, and is the coefficient over √(3kT/m), with the density-of-states mass. It leaves out capture through excited or hydrogen-like states, other vibrations, Auger capture and light, so a real one can be far larger. The carrier is taken to be in its band, though many oxides trap holes by themselves. A host's atom between the sites, with an empty site beside it, has sometimes just swung aside by about 1 Å, with its bonds whole. A small v is a vacancy.", "notes_with_values_in_HSE06_unless_they_name_another_method": ["Some of these results are doubtful; see the notes after them."], "band_gap_eV": {"HSE06": 3.21, "DD-r²SCAN": 3.69, "HISS": 4.06, "r²SCAN": 2.36}, "level_above_valence_band_eV": {"HSE06": 1.04, "DD-r²SCAN": 1.29, "HISS": 1.36, "r²SCAN": 0.55}, "distance_between_the_minima_u½Å": {"HSE06": 1.44, "DD-r²SCAN": 1.44, "HISS": 1.49, "r²SCAN": 1.36}, "longest_move_of_an_atom_Å": {"HSE06": 0.09, "DD-r²SCAN": 0.09, "HISS": 0.1, "r²SCAN": 0.08}, "part_of_each_relaxation_energy_from_ions_beyond_the_cell_eV": 0.14, "states": [{"charge": 2, "net_spin_μB": 2, "structure_in_HSE06": "One Si lies 0.32 Å from a 4-fold site of Ga, with 4 N at 1.74 to 1.79 Å. One N lies 0.67 Å from a 4-fold site of N, with 1 N at 1.26 Å, 1 Si at 1.79 Å and 1 Ga at 2.05 Å. Those two atoms are 1.79 Å apart. Of the host's other atoms, these have drawn apart: Ga–N from 1.95 to 2.65 Å.", "relaxation_energy_eV": {"HSE06": 0.81, "DD-r²SCAN": 0.84, "HISS": 0.92, "r²SCAN": 0.69}, "phonon_energy_meV": {"HSE06": 52, "DD-r²SCAN": 53, "HISS": 54, "r²SCAN": 51}, "Huang_Rhys_factor": {"HSE06": 14.0, "DD-r²SCAN": 15.0, "HISS": 16.0, "r²SCAN": 12.0}}, {"charge": 1, "net_spin_μB": 1, "structure_in_HSE06": "One Si lies on a 4-fold site of Ga, with 4 N at 1.69 to 1.78 Å. One N lies 0.72 Å from a 4-fold site of N, with 1 N at 1.34 Å, 1 Si at 1.69 Å and 1 Ga at 1.94 Å. Those two atoms are 1.69 Å apart. Of the host's other atoms, these have drawn apart: Ga–N from 1.95 to 2.60 Å.", "relaxation_energy_eV": {"HSE06": 0.88, "DD-r²SCAN": 0.9, "HISS": 0.98, "r²SCAN": 0.79}, "phonon_energy_meV": {"HSE06": 56, "DD-r²SCAN": 57, "HISS": 57, "r²SCAN": 55}, "Huang_Rhys_factor": {"HSE06": 15.0, "DD-r²SCAN": 15.0, "HISS": 16.0, "r²SCAN": 13.0}}], "electron_capture": {"reaction": "Si_Ga–N_i(+2) + e⁻ → Si_Ga–N_i(+1)", "centre": "attractive", "energy_released_eV": {"HSE06": 2.17, "DD-r²SCAN": 2.4, "HISS": 2.7, "r²SCAN": 1.81}, "barrier_rests_on_an_extended_curve_in": "r²SCAN", "Marcus's_barrier_eV": {"HSE06": 0.52, "DD-r²SCAN": 0.68, "HISS": 0.81, "r²SCAN": 0.38}, "emitted_light_eV": {"HSE06": 1.29, "DD-r²SCAN": 1.5, "HISS": 1.72, "r²SCAN": 1.02}, "its_width_at_0_K_eV": {"HSE06": 0.54, "DD-r²SCAN": 0.55, "HISS": 0.57, "r²SCAN": 0.52}, "absorbed_light_that_frees_the_carrier_eV": {"HSE06": 2.98, "DD-r²SCAN": 3.24, "HISS": 3.62}, "doubts_on_the_cross_section": "The coupling along the line is very weak, as it is where symmetry forbids it, so other vibrations, or a band just past the edge, may carry the capture. An attractive centre often captures much faster through its hydrogen-like states.", "direct_multiphonon_cross_section_at_300_K_cm²": {"HSE06": 5.6e-22, "DD-r²SCAN": 4.2e-23, "HISS": 3.2e-24, "r²SCAN": 9.7e-21}, "its_range_among_the_hybrids_in_decades": 2.2, "in_HSE06": {"coupling_eV_per_u½Å": 0.0004, "coupling_taken_at": "Si_Ga–N_i(+1)", "Sommerfeld_factor_at_300_K": 15.0, "coefficient_at_300_K_cm³_per_s": 1.5e-14, "cross_section_cm²": {"150 K": 3.5e-22, "450 K": 1.5e-21}, "its_activation_energy_near_300_K_eV": 0.05}}, "hole_capture": {"reaction": "Si_Ga–N_i(+1) + h⁺ → Si_Ga–N_i(+2)", "centre": "repulsive", "energy_released_eV": {"HSE06": 1.04, "DD-r²SCAN": 1.29, "HISS": 1.36, "r²SCAN": 0.55}, "barrier_on_the_curves_eV": {"HSE06": 0.02, "DD-r²SCAN": 0.07, "HISS": 0.06, "r²SCAN": 0.01}, "Marcus's_barrier_eV": {"HSE06": 0.01, "DD-r²SCAN": 0.05, "HISS": 0.04, "r²SCAN": 0.01}, "emitted_light_eV": {"HSE06": 0.23, "DD-r²SCAN": 0.45, "HISS": 0.44}, "absorbed_light_that_frees_the_carrier_eV": {"HSE06": 1.92, "DD-r²SCAN": 2.19, "HISS": 2.33, "r²SCAN": 1.34}, "direct_multiphonon_cross_section_at_300_K_cm²": {"HSE06": 1.6e-17, "DD-r²SCAN": 5.3e-18, "HISS": 6.8e-18, "r²SCAN": 1.5e-17}, "its_range_among_the_hybrids_in_decades": 0.5, "in_HSE06": {"coupling_eV_per_u½Å": 0.025, "coupling_taken_at": "Si_Ga–N_i(+2)", "Sommerfeld_factor_at_300_K": 0.0056, "coefficient_at_300_K_cm³_per_s": 1.6e-10, "cross_section_cm²": {"150 K": 3.3e-18, "450 K": 3.2e-17}, "its_activation_energy_near_300_K_eV": 0.05}}, "agreement_between_methods": {"the_level_lies": {"in the gap's lower half": "HSE06, DD-r²SCAN, HISS and r²SCAN"}, "the_lower_barrier_on_the_curves_is": {"the hole's": "HSE06, DD-r²SCAN, HISS and r²SCAN"}, "the_electron's_capture_is": {"inverted": "HSE06, DD-r²SCAN, HISS and r²SCAN"}, "the_hole's_capture_is": {"inverted": "HSE06, DD-r²SCAN and HISS", "not inverted": "r²SCAN"}, "range_of_λ_among_the_hybrids_as_percent_of_its_mean": 12}, "atoms_in_HSE06": {"orbital_that_takes_the_carrier": "By Löwdin's projections at x = 0.5 and one k-point, which can make like atoms differ, it has 49% on N1 (mostly p) and 21% on N2 (mostly p), and 2% on the half of the atoms that is furthest from the defect.", "bonds_and_near_distances_that_change_most_Å_from_+2_to_+1": ["N1–Ga1 2.054 → 1.939", "N1–Si1 1.790 → 1.687", "Ga3–N2 1.982 → 1.898", "Ga2–N2 1.983 → 1.899", "N1–N2 1.258 → 1.341", "N5–Si1 1.750 → 1.782"], "columns": "atom | place at x = 0, in Å from the defect's middle | move to x = 1, in Å | moments at x = 0 and 1, in μB | Bader charges likewise", "nearest_atoms": ["Si1 | 0.15 -0.09 -0.88 | -0.02 0.02 0.09 | 0.08 0.04 | 3.13 3.13", "N1 | -0.15 0.09 0.88 | -0.05 0.02 -0.02 | 0.66 0.17 | -0.90 -1.30", "N2 | 0.67 -0.39 1.71 | 0.01 -0.01 0.03 | 0.78 0.57 | -0.63 -0.78", "N3 | -1.31 0.76 -1.31 | -0.02 0.01 -0.02 | 0.01 0.00 | -1.94 -1.92", "N4 | 1.67 0.72 -1.20 | 0.00 -0.01 -0.01 | 0.02 0.00 | -1.94 -1.92", "N5 | 0.21 -1.80 -1.20 | 0.01 0.01 -0.01 | 0.02 0.00 | -1.94 -1.92", "Ga1 | -1.61 0.93 2.05 | 0.05 -0.03 -0.06 | 0.05 0.04 | 1.69 1.71", "Ga2 | 0.28 -2.27 2.18 | 0.01 0.07 -0.01 | 0.06 0.02 | 1.69 1.70", "Ga3 | 2.11 0.90 2.18 | -0.05 -0.05 -0.02 | 0.06 0.02 | 1.69 1.70"]}, "curves_in_HSE06": {"columns": "x | Q in u½Å | the cell's energy in eV above its own minimum, of Si_Ga–N_i(+2) | of Si_Ga–N_i(+1). Brackets mark a point that the curve leaves out, as one charge's electrons are changing their state there or before it, and a dash one that wasn't obtained.", "points": ["-1.92 | -2.78 | 2.609 | –", "-1.42 | -2.05 | 1.406 | (3.709)", "-0.94 | -1.35 | 0.604 | 2.658", "-0.46 | -0.66 | 0.142 | 1.530", "0.00 | 0.00 | 0.000 | 0.735", "0.25 | 0.36 | 0.042 | 0.418", "0.50 | 0.72 | 0.168 | 0.188", "0.75 | 1.08 | 0.376 | 0.047", "1.00 | 1.44 | 0.666 | 0.000", "1.43 | 2.07 | 1.350 | 0.146", "1.87 | 2.70 | (2.161) | 0.609", "2.31 | 3.33 | – | 1.410", "2.76 | 3.98 | – | 2.611"]}, "host_crystal": {"primitive_cell_Å": ["3.1839 0.0000 0.0000", "-1.5920 2.7574 0.0000", "0.0000 0.0000 5.1846"], "supercell_matrix": [[3, -1, 1], [-2, -3, 2], [1, -2, -2]], "nearest_image_Å": 12.6, "means_over_directions_in_r²SCAN": {"optical_permittivity": 5.43, "static_permittivity": 9.95, "mean_longitudinal_optical_phonon_meV": 91}, "masses_of_one_band_and_valley_in_HSE06": {"electron": {"density_of_states": 0.2, "harmonic_mean": 0.2}, "hole": {"density_of_states": 1.4, "harmonic_mean": 0.51}}}, "notes_on_the_results": {"notes_with_values_in_HSE06_unless_they_name_another_method": ["In the search for starts this pair at +2 lay above its separated parts at every Fermi level, so there it isn't bound, and would last only while they can't move."]}, "run_times": ["HSE06 relaxation and search for lower electronic states in our DFT code, 3 runs (157 atoms): 23 to 33 s each on one H100.", "HSE06 in our DFT code: both charges' relaxations, the points of both curves, and the searches for lower electronic states (157 atoms): 239 s on one H100.", "HSE06 relaxation of the perfect supercell, and band edges in the primitive cell, in our DFT code (156 atoms): 19 s on one H200.", "HSE06 electron–phonon couplings with the band edges in our DFT code (157 atoms): 159 s on one H100.", "DD-r²SCAN in our DFT code: both charges' relaxations, the points of both curves, and the searches for lower electronic states (157 atoms): 255 s on one H100.", "DD-r²SCAN relaxation of the perfect supercell, and band edges in the primitive cell, in our DFT code (156 atoms): 17 s on one H200.", "HISS in our DFT code: both charges' relaxations, the points of both curves, and the searches for lower electronic states (157 atoms): 318 s on one H100.", "HISS relaxation of the perfect supercell, and band edges in the primitive cell, in our DFT code (156 atoms): 28 s on one H200.", "r²SCAN in our DFT code: both charges' relaxations, the points of both curves, and the searches for lower electronic states (157 atoms): 873 s on 32 vCPUs (Intel Xeon 6975P-C).", "r²SCAN relaxation of the perfect supercell, and band edges in the primitive cell, in our DFT code (156 atoms): 12 s on one H200."]}